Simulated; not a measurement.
{"formula": "LiSrCuO2", "space_group": "P2/c", "property": "relaxed structure and formation energy", "method": {"name": "r²SCAN", "program": "dft", "known_error": "On oxides and halides in our tests, it missed measured formation enthalpies by 0.07 eV per atom and volumes by 1% on average. Its competing phases and elements may have used any of our builds. Put on one zero, their energies agreed within 0.13 meV per atom in nine of ten, but about one magnetic run in fifty ended in another state."}, "notes": ["A learned potential took the relaxation's first steps, and DFT finished it. No distortion of lower symmetry was looked for, except any that an order of spins or orbitals brings, so the crystal may be unstable against one.", "The hull is built from a list of measured and predicted phases of these elements, in the same method. Most of those were relaxed by a learned potential and then loosely by DFT, which in a few left the potential's cell as it was.", "In our tests the cohesive energies of 22 transition metals missed by 0.4 eV per atom on average, and a compound carries its elements' errors in proportion.", "The formation energy is relative to bcc Li, fcc Sr (ferromagnetic in r²SCAN, unlike the real metal; the moments lower that metal by about 8 meV per Sr atom), fcc Cu and O₂ molecules.", "Our list of phases has no other structure of this formula, so none was compared.", "r²SCAN binds monovalent Cu in oxides too weakly against divalent Cu and the metal, by about 0.1 eV for each Cu atom in our test against measurement. So it makes Cu₂O unstable against CuO and Cu, though the real one is stable.", "r²SCAN puts Cu's and Ag's filled d levels too high, so such a compound's gap is typically 0.8 to 1.5 eV too narrow, and can close."], "structure": {"cell": {"a": 5.573, "b": 4.086, "c": 5.932, "beta": 99.74}, "sites": [["Li", "2e", 0, 0.4775, 0.25], ["Sr", "2f", 0.5, 0.7606, 0.25], ["Cu", "2a", 0, 0, 0], ["O", "4g", 0.2435, 0.2977, 0.0557]], "relaxed_in": "r²SCAN", "before_relaxation": {"source": "a calculated one from the Alexandria database", "space_group": "P2/c", "cell": {"a": 5.644, "b": 4.121, "c": 5.998, "beta": 100.07}, "sites": [["Li", "2e", 0, 0.4795, 0.25], ["Sr", "2f", 0.5, 0.7582, 0.25], ["Cu", "2a", 0, 0, 0], ["O", "4g", 0.245, 0.2977, 0.0528]]}}, "values": {"formation_energy_eV_per_atom": -1.893, "energy_above_hull_meV_per_atom": 92, "cohesive_energy_eV_per_atom": 4.48, "band_gap_eV": 2.51, "gap_is_direct": false, "least_direct_gap_eV": 2.77, "density_g_per_cm3": 4.74, "volume_Å3_per_atom": 13.31, "magnetic_order": "none", "dimensions_of_bonding": 3, "is_polar": false, "nearest_neighbours_Å": {"Cu–O": 1.81, "Li–O": 2.06, "Sr–O": 2.5}, "neighbours": {"Li": "4 O (2 at 2.06 and 2 at 2.27 Å) [LiO₄, with angles of 93, 103, 132 and 138°]", "Sr": "6 O (2 at 2.50, 2 at 2.53 and 2 at 2.76 Å) [SrO₆ octahedron, uneven bonds, angles 75 to 101°]", "Cu": "2 O at 1.81 Å (180° apart)", "O": "1 Cu at 1.81 Å, 2 Li at 2.06 and 2.27 Å and 3 Sr (1 at 2.50, 1 at 2.53 and 1 at 2.76 Å)"}, "shortest_distances_of_other_pairs_Å": {"Li–Cu": 2.45, "Cu–Cu": 2.97, "Li–Li": 2.97, "Li–Sr": 3.02, "Sr–Cu": 3.09, "Sr–Sr": 3.55}, "lowest_mixture_of_other_formulas": [{"formula": "Sr2CuO3", "space_group": "Immm", "share_of_atoms": 0.6, "formation_energy_eV_per_atom": -2.317, "structure_is_from": "the Materials Project"}, {"formula": "Li2O", "space_group": "Fm-3m", "share_of_atoms": 0.3, "formation_energy_eV_per_atom": -1.982, "structure_is_from": "the Materials Project"}, {"formula": "Cu", "share_of_atoms": 0.1}], "energy_above_that_mixture_meV_per_atom": 92}, "notes_on_the_results": {"notes": ["Through its 4 O, Li shares edges with 2 Li and 2 Sr, and corners with 8 Sr. Through its 6 O, Sr shares edges with 2 Li and 6 Sr, and corners with 8 Li. That count leaves out Cu.", "No moments survive from a start with parallel spins.", "The band gap is indirect, from the zone-boundary point k = (0.5, 0, 0) to a point near k = (0, 0.05, 0). The least direct gap lies at a point near k = (0, 0.05, 0). Here k is in the reciprocal axes of the conventional cell."]}, "run_times": {"relaxation_and_ground_state": ["The learned potential PET-MAD, first guess at the structure, which DFT may not use (10 atoms): 16 s on 4 vCPUs (AMD EPYC).", "r²SCAN single point, 2 runs (10 atoms): 13 s (72 k-points, spin-polarised) and 18 s (280 k-points) on 4 vCPUs (Intel Xeon).", "r²SCAN relaxation (10 atoms, 72 k-points, 6 steps): 12 s on 4 vCPUs (Intel Xeon).", "r²SCAN single point with band energies, 3 runs (10 atoms, 72 k-points): from 7 s (bands at 10 k-points) to 11 s (bands at 153 k-points) on 4 vCPUs (Intel Xeon), summing to 26 s.", "Together these used 5.7 vCPU-minutes."]}}